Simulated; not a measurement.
{"formula": "InSe3", "space_group": "P1", "property": "Bader charges", "method": {"name": "r²SCAN+rVV10, with Bader's analysis of the density", "program": "our DFT code", "known_error": "In our tests on over 100 crystals, our DFT code's and VASP's mean charges of an element differed by 0.01 e in the median, and by about 0.3 e at most, in perchlorates, where our DFT code's match a calculation with all the electrons."}, "notes": ["Sites are numbered by element in the order of the structure's list, and are given only where an element's atoms differ by 0.05 e or more.", "A Bader charge is not an oxidation state: in a salt it's usually smaller, and in an alloy it also counts how the atoms share the space.", "Our own script averages the atoms' charges, and gives any maximum of the density on a bond between two like atoms of a non-metal or metalloid to those atoms."], "caution": "The crystal's structure or ground state is in some doubt; see the notes after the results.", "values": {"mean_charges_e": {"In": 1.1, "Se": -0.37}, "charges_of_unlike_sites_e": {"Se1": -0.73, "Se2": -0.35, "Se3": -0.37, "Se4": -0.32, "Se5": -0.4, "Se6": -0.02}, "mean_basin_volumes_Å3": {"In": 20.5, "Se": 31.7}}, "structure": {"cell": {"a": 4.08, "b": 6.962, "c": 8.953, "alpha": 69.69, "beta": 78.94, "gamma": 77.81}, "sites": [["In", "1a", 0, 0, 0], ["In", "1a", 0.4384, 0.7102, 0.3878], ["Se", "1a", 0.03, 0.6368, 0.2178], ["Se", "1a", 0.0359, 0.0206, 0.7051], ["Se", "1a", 0.2864, 0.4695, 0.6763], ["Se", "1a", 0.3289, 0.1021, 0.3473], ["Se", "1a", 0.3964, 0.2156, 0.0603], ["Se", "1a", 0.8138, 0.7211, 0.724]], "relaxed_in": "r²SCAN+rVV10", "starting_structure": "a calculated one from the Alexandria database"}, "ground_state": {"method": "r²SCAN+rVV10", "program": "our DFT code", "energy_above_hull_meV_per_atom": 63, "magnetic_order": "none"}, "notes_on_the_results": {"notes": ["The remaining notes are on the crystal's structure and ground state.", "At its size, the gap in r²SCAN+rVV10 is typically 20 to 40% too narrow, by our tests, and can be under half the real one."]}, "run_times": {"this_property": ["Our DFT code, r²SCAN+rVV10 single point with Bader charges (8 atoms, 160 k-points): 17 s on 16 vCPUs (AMD EPYC)."]}}